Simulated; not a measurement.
{"formula": "Pt5AlP", "space_group": "P4/mmm", "property": "surface energy and work function", "of": {"face": "(1 0 0)", "terminations": ["Pt2Al, with Pt3P at 1.96 Å beneath it as cut", "Pt3P, with Pt2Al at 1.96 Å beneath it as cut"]}, "method": {"name": "r²SCAN on a slab", "program": "dft", "known_error": "In our r²SCAN tests, work functions were 0.2 eV too low on average and up to 0.7 (37 faces of 16 crystals), and five elements' mean surface energies within 21% of measurement; compounds' are untested."}, "notes": ["The surface stress is rough: in our test on one face of a metal, it went from 0.8 to 1.9 N/m with the mesh and the thickness.", "The cut breaks 22.4 Pt–Pt (2.77 Å), 15.0 Pt–Al (2.77 Å) and 7.5 Pt–P (2.44 Å) bonds per nm², for the two new faces together.", "The slab's two sides differ, so its energy and stress are their means, and any pair of numbers is in the order of the terminations.", "The slab is bare and stoichiometric. A learned potential (PET-OMat) chose its cut and starting positions, from which r²SCAN relaxed it, with its middle held. A reconstruction may have been missed, and no other thickness was tried.", "The values leave out spin–orbit coupling."], "structure": {"cell": {"a": 3.915, "c": 6.829}, "sites": [["Pt", "1a", 0, 0, 0], ["Pt", "4i", 0, 0.5, 0.2874], ["Al", "1c", 0.5, 0.5, 0], ["P", "1b", 0, 0, 0.5]], "relaxed_in": "r²SCAN", "starting_structure": "a calculated one from the Materials Project", "slab": {"atoms": 28, "thickness_A": 15.7, "surface_cell": {"a": 3.91, "b": 6.83, "gamma": 90.0}}}, "values": {"mean_surface_energy_J_per_m2": 1.86, "work_function_eV": [4.85, 5.36], "mean_tensile_surface_stress_averaged_over_directions_N_per_m": 2.2, "outer_atoms_move_out_from_slab_middle_A": [{"Pt": 0.04, "Al": -0.11}, {"Pt": -0.07, "P": 0.01}]}, "ground_state": {"method": "r²SCAN", "program": "dft", "energy_above_hull_meV_per_atom": 0, "magnetic_order": "none"}, "notes_on_the_results": {"notes": ["Another cut of this face gives 1.86 J/m²."]}, "run_times": {"this_property": ["The learned potential PET-OMat, first guess at the structure, which DFT may not use (7 atoms): 9 s on 4 vCPUs (AMD EPYC).", "The learned potential PET-OMat, screening and relaxations of candidate slabs, 3 runs (at most 112 atoms): from 55 s (1 face) to 4.3 min (13 faces) on 16 vCPUs (AMD EPYC), summing to 6.2 min.", "r²SCAN relaxation in a fixed cell, 5 runs (cell with vacuum): from 21 s (28 atoms, 49 k-points, 5 steps) to 86 s (56 atoms, 30 k-points, 5 steps) on 16 vCPUs (AMD EPYC), summing to 5.0 min.", "r²SCAN single point, 8 runs: from 14 s (14 atoms, 10×10×10 k-mesh) to 1.7 min (56 atoms, 56 k-points, cell with vacuum) on 16 vCPUs (AMD EPYC), summing to 5.9 min.", "r²SCAN single point, 2 runs (7 atoms): 33 s (1,904 k-points) and 51 s (1,960 k-points) on 4 vCPUs (AMD EPYC).", "Together these used 4.7 vCPU-hours.", "These runs were for 5 cuts of its faces together."]}}